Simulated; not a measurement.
{"formula": "Ca3Y3MgS8", "space_group": "R-3m", "property": "plasma frequency and Fermi velocity", "method": {"name": "r²SCAN", "program": "The DFT code and BoltzTraP2 26.3.1", "known_error": "In our tests on 28 metals, its plasma frequencies missed the measured ones by 13% in the median and were mostly too high, most of all in the magnets Fe and FeSn, at 1.7 and 2.6 times the measured."}, "notes": ["BoltzTraP2 interpolated the bands from 189 irreducible k-points. The sums over the Fermi surface are at 300 K, without spin–orbit coupling. The plasma frequency is Drude's, unscreened. All electrons are taken to have one mean free path λ, which isn't calculated. Correlations that make electrons heavier are left out."], "values": {"plasma_frequency_eV": 2.6, "rms_fermi_velocity_1e5_m_per_s": 5.42, "resistivity_times_mean_free_path_1e-16_ohm_m2": 39.8, "lowest_plasma_frequency_eV": 2.52, "highest_plasma_frequency_eV": 2.63, "resistivity_times_mean_free_path_along_best_axis_1e-16_ohm_m2": 39.1, "resistivity_times_mean_free_path_along_worst_axis_1e-16_ohm_m2": 41.1}, "structure": {"cell": {"a": 7.829, "c": 19.513}, "sites": [["Ca", "9d", 0.5, 0, 0.5], ["Y", "9e", 0.5, 0, 0], ["Mg", "3a", 0, 0, 0], ["S", "6c", 0, 0, 0.252], ["S", "18h", 0.1614, 0.8386, 0.0772]], "relaxed_in": "r²SCAN", "starting_structure": "a calculated one from the Alexandria database"}, "ground_state": {"method": "r²SCAN", "program": "dft", "energy_above_hull_meV_per_atom": 29, "magnetic_order": "none"}, "notes_on_the_results": {"notes": ["The plasma frequency is 2.63 eV in the ab plane and 2.52 along c, with a root mean square of 2.60. On their own k-mesh, these sums have 0.20 states per eV and atom at the Fermi level.", "The resistivity times λ is 39.1 × 10⁻¹⁶ Ω m² in the ab plane and 41.1 along c, with a harmonic mean of 39.8.", "The remaining notes are on the crystal's structure and ground state.", "The ground state's Fermi level lies about 0.6 eV above a gap of about 2.0 eV, with 1 electron between them for every 15 atoms."]}, "run_times": {"this_property": ["r²SCAN single point with band energies, 5 runs (15 atoms, 5×5×5 k-mesh): from 8 s (bands at 32 k-points) to 19 s (bands at 320 k-points) on 16 vCPUs, summing to 70 s.", "BoltzTraP2, band interpolation and Boltzmann transport, 3 runs (15 atoms, 3 bands): from 3 s (32 irreducible k-points) to 3 s (189 irreducible k-points) on 4 vCPUs (AMD EPYC), summing to 9 s.", "Together these used 19 vCPU-minutes."]}}